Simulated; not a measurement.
{"formula": "C6H8ClNO3", "space_group": "P2_1/c", "property": "band gap", "method": {"name": "HSE06, without phonons or spin–orbit coupling, but for the values that name the coupling", "program": "dft", "known_error": "In our tests on crystals of molecules or rare-gas atoms, HSE06's gap was 2 to 4.6 eV narrower than our G₀W₀'s and 3.8 narrower than one measured band gap, though 0.3 above one edge of absorption."}, "notes": ["Coordinates of k are in the reciprocal axes of the conventional cell."], "structure": {"cell": {"a": 6.767, "b": 8.31, "c": 14.349, "beta": 109.99}, "sites": [["C", "4e", 0.0027, 0.1028, 0.1903], ["C", "4e", 0.0594, 0.2034, 0.0459], ["C", "4e", 0.1187, 0.1015, 0.1268], ["C", "4e", 0.1702, 0.704, 0.3288], ["C", "4e", 0.1692, 0.2212, 0.9721], ["C", "4e", 0.2248, 0.6982, 0.9117], ["H", "4e", 0.0473, 0.0264, 0.2552], ["H", "4e", 0.1542, 0.6284, 0.0333], ["H", "4e", 0.2626, 0.7068, 0.2803], ["H", "4e", 0.2538, 0.024, 0.139], ["H", "4e", 0.3571, 0.6163, 0.9315], ["H", "4e", 0.3891, 0.1348, 0.9307], ["H", "4e", 0.4329, 0.1121, 0.7889], ["H", "4e", 0.4912, 0.7248, 0.1551], ["O", "4e", 0.1089, 0.1789, 0.4064], ["O", "4e", 0.3248, 0.1203, 0.9863], ["O", "4e", 0.4921, 0.1597, 0.8553], ["N", "4e", 0.1096, 0.7016, 0.9708], ["Cl", "4e", 0.3836, 0.4887, 0.1487]], "relaxed_in": "r²SCAN+rVV10", "starting_structure": "a measured one from the Crystallography Open Database"}, "values": {"band_gap_eV": 4.17, "gap_type": "indirect", "valence_top_at": "Γ", "conduction_bottom_at": "zone-boundary point k = (0, 0.5, 0)", "least_direct_gap_eV": 4.2, "least_direct_gap_at": "Γ", "band_gap_with_spin_orbit_eV": 4.16}, "ground_state": {"method": "r²SCAN+rVV10", "program": "dft", "energy_above_hull_meV_per_atom": 169, "band_gap_eV": 3.24, "magnetic_order": "none"}, "notes_on_the_results": {"notes": ["The gap with spin–orbit coupling is HSE06's, less the 0.01 eV that the coupling takes from the gap in r²SCAN on this structure.", "The remaining notes are on the crystal's structure and ground state.", "Its volume ends 6% smaller than in the measured structure from which it began. The calculation leaves out thermal and zero-point expansion."]}, "run_times": {"this_property": ["HSE06 single point with band energies (76 atoms, 12 k-points, bands at 8 k-points): 52 s on 32 vCPUs (Intel Xeon).", "r²SCAN single point, 2 runs (76 atoms): 16 s (18 k-points) and 39 s (60 k-points) on 16 vCPUs (Intel Xeon).", "r²SCAN single point with band energies, 3 runs (76 atoms, 18 k-points): from 27 s (bands at 15 k-points) to 47 s (bands at 60 k-points) on 16 vCPUs (Intel Xeon), summing to 1.9 min.", "r²SCAN+SOC single point with band energies (76 atoms, 18 k-points, with a search for the band edges over many further k-points): 57 s on 16 vCPUs (Intel Xeon).", "Together these used 89 vCPU-minutes.", "Of these, the runs added for a study of the band edges with spin–orbit coupling (methods run: r²SCAN, r²SCAN+SOC) used 61 vCPU-minutes.", "A calculation may also rest on runs that weren't added for it."]}}